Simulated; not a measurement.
{"series": "Responses to fields and strains: Wurtzites with 4 La on cation sites, in a cell of 48 formula units, as a film at -2% strain", "what_changes": "the host", "about": "These values are gathered from the members' own records, and the series may have further members that aren't given here. A pair of members is compared in the methods that have both. The methods disagree on it if two put it in opposite orders, each by more than any stated margin, and it's otherwise too close to tell if one is within that margin. Signs are counted likewise. A percentage is null where the mean size is within the margin. Agreement between methods doesn't show that they're right.", "quantities": [{"quantity": "the wurtzite phase's static permittivity along c", "methods_and_checks": [{"for": ["AlN", "Al0.75Sc0.25N", "Al0.67Sc0.33N"], "about": "DFT, for one domain at 0 K, from structures that the learned potential PET-MAD proposed. Each functional has its own relaxations. Against measurements, the static permittivity of stress-free cells in r²SCAN+rVV10 had errors of −35 to +15% (9 values) in AlN and its alloys."}, {"for": ["GaN"], "about": "DFT, for one domain at 0 K, from structures that the learned potential PET-MAD proposed. Each functional has its own relaxations. Against measurements, the static permittivity of stress-free cells in r²SCAN+rVV10 had errors of +0 to +1% (2 values) in GaN."}], "members": [{"member": "AlN", "r²SCAN+rVV10": 11.02, "r²SCAN": 11.05, "PBEsol": 11.78, "LDA": 11.54}, {"member": "GaN", "r²SCAN+rVV10": 12.19, "r²SCAN": 12.3, "PBEsol": 12.94, "LDA": 12.46}, {"member": "Al0.75Sc0.25N", "r²SCAN+rVV10": 13.88, "r²SCAN": 13.88, "PBEsol": 14.75, "LDA": 14.64}, {"member": "Al0.67Sc0.33N", "r²SCAN+rVV10": 14.19, "r²SCAN": 14.19, "PBEsol": 15.16, "LDA": 15.04}], "agreement": {"margin": 0.05, "all methods": {"on_each_member's_sign": {"agree": 4, "disagree": 0}, "on_each_pair's_order": {"agree": 6, "disagree": 0}}, "r²SCAN against r²SCAN+rVV10": {"on_each_member's_sign": {"agree": 4, "disagree": 0}, "on_each_pair's_order": {"agree": 6, "disagree": 0}, "mean_difference": 0.035, "mean_absolute_difference_as_percent_of_the_mean_size": 0.3, "mean_absolute_difference_in_changes_between_members_as_percent_of_their_mean_size": 3.2}, "PBEsol against r²SCAN+rVV10": {"on_each_member's_sign": {"agree": 4, "disagree": 0}, "on_each_pair's_order": {"agree": 6, "disagree": 0}, "mean_difference": 0.837, "mean_absolute_difference_as_percent_of_the_mean_size": 6.5, "mean_absolute_difference_in_changes_between_members_as_percent_of_their_mean_size": 6.9}, "LDA against r²SCAN+rVV10": {"on_each_member's_sign": {"agree": 4, "disagree": 0}, "on_each_pair's_order": {"agree": 6, "disagree": 0}, "mean_difference": 0.6, "mean_absolute_difference_as_percent_of_the_mean_size": 4.7, "mean_absolute_difference_in_changes_between_members_as_percent_of_their_mean_size": 17.7}}}, {"quantity": "the wurtzite phase's e33, in C/m²", "methods_and_checks": [{"for": ["AlN", "Al0.75Sc0.25N", "Al0.67Sc0.33N"], "about": "DFT, for one domain at 0 K, from structures that the learned potential PET-MAD proposed. Each functional has its own relaxations. Against measurements, the constants e of stress-free cells in r²SCAN+rVV10 had errors of −13 to +24% (14 values) in AlN and its alloys."}, {"for": ["GaN"], "about": "DFT, for one domain at 0 K, from structures that the learned potential PET-MAD proposed. Each functional has its own relaxations. This quantity wasn't checked against measurements in GaN."}], "members": [{"member": "AlN", "r²SCAN+rVV10": 1.16, "r²SCAN": 1.11, "PBEsol": 1.25, "LDA": 1.32}, {"member": "GaN", "r²SCAN+rVV10": 0.66, "r²SCAN": 0.6, "PBEsol": 0.66, "LDA": 0.73}, {"member": "Al0.75Sc0.25N", "r²SCAN+rVV10": 1.9, "r²SCAN": 1.82, "PBEsol": 2.02, "LDA": 2.15}, {"member": "Al0.67Sc0.33N", "r²SCAN+rVV10": 1.95, "r²SCAN": 1.86, "PBEsol": 2.07, "LDA": 2.21}], "agreement": {"margin": 0.015, "all methods": {"on_each_member's_sign": {"agree": 4, "disagree": 0}, "on_each_pair's_order": {"agree": 6, "disagree": 0}}, "r²SCAN against r²SCAN+rVV10": {"on_each_member's_sign": {"agree": 4, "disagree": 0}, "on_each_pair's_order": {"agree": 6, "disagree": 0}, "mean_difference": -0.07, "mean_absolute_difference_as_percent_of_the_mean_size": 4.9, "mean_absolute_difference_in_changes_between_members_as_percent_of_their_mean_size": 3.0}, "PBEsol against r²SCAN+rVV10": {"on_each_member's_sign": {"agree": 4, "disagree": 0}, "on_each_pair's_order": {"agree": 6, "disagree": 0}, "mean_difference": 0.0825, "mean_absolute_difference_as_percent_of_the_mean_size": 5.8, "mean_absolute_difference_in_changes_between_members_as_percent_of_their_mean_size": 8.5}, "LDA against r²SCAN+rVV10": {"on_each_member's_sign": {"agree": 4, "disagree": 0}, "on_each_pair's_order": {"agree": 6, "disagree": 0}, "mean_difference": 0.185, "mean_absolute_difference_as_percent_of_the_mean_size": 13.1, "mean_absolute_difference_in_changes_between_members_as_percent_of_their_mean_size": 14.3}}}, {"quantity": "the wurtzite phase's d33 with its plane clamped, in pm/V", "methods_and_checks": [{"for": ["AlN", "Al0.75Sc0.25N", "Al0.67Sc0.33N"], "about": "DFT, for one domain at 0 K, from structures that the learned potential PET-MAD proposed. Each functional has its own relaxations. Against measurements, the constants d of stress-free cells in r²SCAN+rVV10 had errors of −22 to +28% (9 values) in AlN and its alloys."}, {"for": ["GaN"], "about": "DFT, for one domain at 0 K, from structures that the learned potential PET-MAD proposed. Each functional has its own relaxations. This quantity wasn't checked against measurements in GaN."}], "members": [{"member": "AlN", "r²SCAN+rVV10": 3.07, "r²SCAN": 2.96, "PBEsol": 3.56, "LDA": 3.58}, {"member": "GaN", "r²SCAN+rVV10": 1.81, "r²SCAN": 1.66, "PBEsol": 1.92, "LDA": 1.99}, {"member": "Al0.75Sc0.25N", "r²SCAN+rVV10": 7.26, "r²SCAN": 7.01, "PBEsol": 8.49, "LDA": 8.62}, {"member": "Al0.67Sc0.33N", "r²SCAN+rVV10": 7.98, "r²SCAN": 7.63, "PBEsol": 9.23, "LDA": 9.44}], "agreement": {"margin": 0.05, "all methods": {"on_each_member's_sign": {"agree": 4, "disagree": 0}, "on_each_pair's_order": {"agree": 6, "disagree": 0}}, "r²SCAN against r²SCAN+rVV10": {"on_each_member's_sign": {"agree": 4, "disagree": 0}, "on_each_pair's_order": {"agree": 6, "disagree": 0}, "mean_difference": -0.215, "mean_absolute_difference_as_percent_of_the_mean_size": 4.3, "mean_absolute_difference_in_changes_between_members_as_percent_of_their_mean_size": 3.6}, "PBEsol against r²SCAN+rVV10": {"on_each_member's_sign": {"agree": 4, "disagree": 0}, "on_each_pair's_order": {"agree": 6, "disagree": 0}, "mean_difference": 0.77, "mean_absolute_difference_as_percent_of_the_mean_size": 15.3, "mean_absolute_difference_in_changes_between_members_as_percent_of_their_mean_size": 18.3}, "LDA against r²SCAN+rVV10": {"on_each_member's_sign": {"agree": 4, "disagree": 0}, "on_each_pair's_order": {"agree": 6, "disagree": 0}, "mean_difference": 0.877, "mean_absolute_difference_as_percent_of_the_mean_size": 17.4, "mean_absolute_difference_in_changes_between_members_as_percent_of_their_mean_size": 20.7}}}, {"quantity": "the wurtzite phase's thickness coupling kt², in %", "methods_and_checks": [{"for": ["AlN", "Al0.75Sc0.25N", "Al0.67Sc0.33N"], "about": "DFT, for one domain at 0 K, from structures that the learned potential PET-MAD proposed. Each functional has its own relaxations. Against measurements, the coupling of stress-free cells in r²SCAN+rVV10 had errors of −4 to +94% (7 values) in AlN and its alloys."}, {"for": ["GaN"], "about": "DFT, for one domain at 0 K, from structures that the learned potential PET-MAD proposed. Each functional has its own relaxations. This quantity wasn't checked against measurements in GaN."}], "members": [{"member": "AlN", "r²SCAN+rVV10": 3.5, "r²SCAN": 3.3, "PBEsol": 4.1, "LDA": 4.4}, {"member": "GaN", "r²SCAN+rVV10": 1.1, "r²SCAN": 0.9, "PBEsol": 1.1, "LDA": 1.3}, {"member": "Al0.75Sc0.25N", "r²SCAN+rVV10": 10.1, "r²SCAN": 9.4, "PBEsol": 11.6, "LDA": 12.5}, {"member": "Al0.67Sc0.33N", "r²SCAN+rVV10": 11.0, "r²SCAN": 10.1, "PBEsol": 12.4, "LDA": 13.5}], "agreement": {"margin": 0.15, "all methods": {"on_each_member's_sign": {"agree": 4, "disagree": 0}, "on_each_pair's_order": {"agree": 6, "disagree": 0}}, "r²SCAN against r²SCAN+rVV10": {"on_each_member's_sign": {"agree": 4, "disagree": 0}, "on_each_pair's_order": {"agree": 6, "disagree": 0}, "mean_difference": -0.5, "mean_absolute_difference_as_percent_of_the_mean_size": 7.8, "mean_absolute_difference_in_changes_between_members_as_percent_of_their_mean_size": 7.2}, "PBEsol against r²SCAN+rVV10": {"on_each_member's_sign": {"agree": 4, "disagree": 0}, "on_each_pair's_order": {"agree": 6, "disagree": 0}, "mean_difference": 0.875, "mean_absolute_difference_as_percent_of_the_mean_size": 13.6, "mean_absolute_difference_in_changes_between_members_as_percent_of_their_mean_size": 14.6}, "LDA against r²SCAN+rVV10": {"on_each_member's_sign": {"agree": 4, "disagree": 0}, "on_each_pair's_order": {"agree": 6, "disagree": 0}, "mean_difference": 1.5, "mean_absolute_difference_as_percent_of_the_mean_size": 23.3, "mean_absolute_difference_in_changes_between_members_as_percent_of_their_mean_size": 23.1}}}, {"quantity": "the wurtzite phase's C33, in GPa", "methods_and_checks": [{"for": ["AlN", "Al0.75Sc0.25N", "Al0.67Sc0.33N"], "about": "DFT, for one domain at 0 K, from structures that the learned potential PET-MAD proposed. Each functional has its own relaxations. Against measurements, the stiffness of stress-free cells in r²SCAN+rVV10 had errors of −16 to +14% (19 values) in AlN and its alloys."}, {"for": ["GaN"], "about": "DFT, for one domain at 0 K, from structures that the learned potential PET-MAD proposed. Each functional has its own relaxations. Against measurements, the stiffness of stress-free cells in r²SCAN+rVV10 had errors of −2 to +5% (5 values) in GaN."}], "members": [{"member": "AlN", "r²SCAN+rVV10": 378.0, "r²SCAN": 377.0, "PBEsol": 351.0, "LDA": 368.0}, {"member": "GaN", "r²SCAN+rVV10": 365.0, "r²SCAN": 360.0, "PBEsol": 343.0, "LDA": 367.0}, {"member": "Al0.75Sc0.25N", "r²SCAN+rVV10": 261.0, "r²SCAN": 260.0, "PBEsol": 238.0, "LDA": 249.0}, {"member": "Al0.67Sc0.33N", "r²SCAN+rVV10": 244.0, "r²SCAN": 243.0, "PBEsol": 224.0, "LDA": 233.0}], "agreement": {"margin": 1.5, "all methods": {"on_each_member's_sign": {"agree": 4, "disagree": 0}, "on_each_pair's_order": {"agree": 5, "disagree": 0, "too_close_to_tell": 1}}, "r²SCAN against r²SCAN+rVV10": {"on_each_member's_sign": {"agree": 4, "disagree": 0}, "on_each_pair's_order": {"agree": 6, "disagree": 0}, "mean_difference": -2.0, "mean_absolute_difference_as_percent_of_the_mean_size": 0.6, "mean_absolute_difference_in_changes_between_members_as_percent_of_their_mean_size": 2.4}, "PBEsol against r²SCAN+rVV10": {"on_each_member's_sign": {"agree": 4, "disagree": 0}, "on_each_pair's_order": {"agree": 6, "disagree": 0}, "mean_difference": -23.0, "mean_absolute_difference_as_percent_of_the_mean_size": 7.4, "mean_absolute_difference_in_changes_between_members_as_percent_of_their_mean_size": 4.3}, "LDA against r²SCAN+rVV10": {"on_each_member's_sign": {"agree": 4, "disagree": 0}, "on_each_pair's_order": {"agree": 5, "disagree": 0, "too_close_to_tell": 1}, "mean_difference": -7.75, "mean_absolute_difference_as_percent_of_the_mean_size": 2.8, "mean_absolute_difference_in_changes_between_members_as_percent_of_their_mean_size": 8.5}}}]}